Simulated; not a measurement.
{"formula": "Zr3TiCo3", "space_group": "C2/m", "property": "Bader charges", "method": {"name": "r²SCAN, with Bader's analysis of the density", "program": "our DFT code", "known_error": "In our tests on over 100 crystals, our DFT code's and VASP's mean charges of an element differed by 0.01 e in the median, and by about 0.3 e at most, in perchlorates, where our DFT code's match a calculation with all the electrons."}, "notes": ["Sites are numbered by element in the order of the structure's list, and are given only where an element's atoms differ by 0.05 e or more.", "A Bader charge is not an oxidation state: in a salt it's usually smaller, and in an alloy it also counts how the atoms share the space.", "Our own script averages the atoms' charges, and gives any maximum of the density on a bond between two like atoms of a non-metal or metalloid to those atoms.", "Electrons between the atoms, as in an electride, count as an atom's unless the density has a maximum there.", "The remaining notes are on the crystal's structure and ground state.", "r²SCAN puts the magnetic metals Cr, Fe and Co too low in energy beside many of their compounds, so one that has been made can seem unstable, most of all where that element is among its competing phases.", "r²SCAN can give a metal moments that are too large, or that the real one lacks, and can choose the wrong order."], "structure": {"cell": {"a": 9.814, "b": 4.117, "c": 12.05, "beta": 109.27}, "sites": [["Zr", "4i", 0.0016, 0, 0.1343], ["Zr", "4i", 0.1168, 0, 0.4249], ["Zr", "4i", 0.2248, 0, 0.7107], ["Ti", "4i", 0.2827, 0, 0.0933], ["Co", "4i", 0.3675, 0, 0.9365], ["Co", "4i", 0.3875, 0, 0.4286], ["Co", "4i", 0.4973, 0, 0.2768]], "relaxed_in": "r²SCAN", "starting_structure": "a calculated one from the Alexandria database"}, "values": {"mean_charges_e": {"Zr": 1.29, "Ti": 1.06, "Co": -1.64}, "charges_of_unlike_sites_e": {"Co1": -1.81, "Co2": -1.43, "Co3": -1.69}, "mean_basin_volumes_Å3": {"Zr": 15.3, "Ti": 11.2, "Co": 19.3}}, "ground_state": {"method": "r²SCAN", "program": "our DFT code", "energy_above_hull_meV_per_atom": 119, "magnetic_order": "antiferromagnetic"}, "run_times": {"this_property": ["Our DFT code, r²SCAN single point with Bader charges (28 atoms, 225 k-points, spin-polarised): 3.8 min on 16 vCPUs (AMD EPYC)."]}}